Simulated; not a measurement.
{"formula": "RbCeCo2Cl8", "space_group": "R-3", "property": "orbital make-up of the electronic states", "method": {"name": "r²SCAN+U+rVV10 (U = 2.3 eV on Co), with Löwdin's projections of the states", "program": "our DFT code", "known_error": "In our tests on eleven compounds of Cr to Ni, VASP's U, which acts on other orbitals than our DFT code's, gave the d states 1 to 9 points more of the valence edge, in one made the lowest empty state another band's, and moved the d states' centre up by up to 0.4 eV and the anion's p down by up to 0.6 in the five where those were compared, while another choice of orbitals often changes a share by 10 to 60% of itself."}, "notes": ["Our DFT code projects the states on free atoms' orbitals, made orthogonal by Löwdin's method, and our own script averages over energy, so counts and shares are approximate.", "A shell's centre is the mean energy of the middle 80% of its filled states, over all its element's atoms, and its marks are the means around their 10% and 90% points. Its count includes its share of the bonds, so a formally empty shell has one too.", "Energies are from the valence-band top, and states are counted down to −12 eV, or −17 for Rb 4p, Ce 5d and Cl 3p. A shell may have gaps between its marks, so its centre is a mean and needn't be a level. Weight in a distant band can pull a mark far out, and the centre too.", "The U lowers the filled states of the shell that it acts on and raises the empty ones, so these figures depend on its size.", "The shares of the highest filled and the lowest empty state are means over any states that are degenerate with them. Those within 0.3 eV can differ, since a flatter band nearby can outweigh that state.", "The rest of the states lies in shells that aren't named, such as most elements' outer s, or in no orbital, as between the atoms. Most metals' empty p shells aren't projected on, so their neighbours' counts and shares take in part of that weight.", "The d shell of Ce is wide enough to take in part of the neighbours' states, so its weight in the filled states can be too high.", "These states are calculated without spin–orbit coupling, which would split Ce 4f and Rb 4p.", "The remaining notes are on the crystal's structure and ground state.", "r²SCAN leaves the 4f electron of trivalent Ce at the Fermi level, which can make an insulator a metal. A partly filled 4f shell has several states in r²SCAN, and a calculation can end in one that is up to 0.1 eV per atom above the lowest.", "Beside the open 4f shell of trivalent Ce, Eu or Yb, the gap in r²SCAN+U+rVV10 usually opens at the 4f levels, and was 4 to 8 times too narrow in our tests on five oxides.", "r²SCAN+U+rVV10 can choose the wrong magnetic order, or give one to a crystal that really has none."], "caution": "The crystal's structure or ground state is in some doubt; see the notes after the results.", "structure": {"cell": {"a": 6.432, "c": 27.431}, "sites": [["Rb", "3a", 0, 0, 0], ["Ce", "3b", 0, 0, 0.5], ["Co", "6c", 0, 0, 0.2545], ["Cl", "6c", 0, 0, 0.3347], ["Cl", "18f", -0.0124, 0.3453, 0.4417]], "relaxed_in": "r²SCAN+U+rVV10 (U = 2.3 eV on Co)", "starting_structure": "a calculated one from the Alexandria database"}, "values": {"filled_shells": {"Rb 4p": {"electrons_per_atom": 6.0, "centre_eV": -10.51, "lower_mark_eV": -10.6, "upper_mark_eV": -10.5}, "Ce 5d": {"electrons_per_atom": 1.5, "centre_eV": null, "lower_mark_eV": null, "upper_mark_eV": -2.9}, "Ce 4f": {"electrons_per_atom": 1.2, "centre_eV": -0.28, "lower_mark_eV": -3.1, "upper_mark_eV": 0.0}, "Co 3d": {"electrons_per_atom": 7.2, "centre_eV": -4.45, "lower_mark_eV": -6.3, "upper_mark_eV": -2.0}, "Cl 3p": {"electrons_per_atom": 5.5, "centre_eV": -3.5, "lower_mark_eV": -5.2, "upper_mark_eV": -2.0}}, "shares_within_0.3_eV_of_the_valence_band_top_percent": {"Ce 4f": 100}, "shares_within_0.3_eV_of_the_conduction_band_bottom_percent": {"Ce 4f": 96, "Cl 3p": 3, "the rest": 1}, "shares_of_the_highest_filled_state_percent": {"Ce 4f": 100}, "shares_of_the_lowest_empty_state_percent": {"Ce 4f": 95, "Cl 3p": 3, "the rest": 1}, "other_spins_edge_below_the_valence_band_top_eV": 1.4, "other_spins_edge_above_the_conduction_band_bottom_eV": 0.45, "top_and_bottom_have_opposite_spins": false}, "ground_state": {"method": "r²SCAN+U+rVV10", "program": "our DFT code", "energy_above_hull_meV_per_atom": 85, "magnetic_order": "ferromagnetic", "kind_of_order_is_decided_in_this_method": false}, "notes_on_the_results": {"notes": ["Part of Ce 5d lies far down, among the s bands, which pull its lower mark down to −16.1 eV, and can pull its centre too, which comes out at −5.94 eV, so neither is given as a value.", "The highest energy at which Rb 4p holds most of the states is −10.47 eV, and the next band begins 4.10 eV above that.", "The remaining notes are on the crystal's structure and ground state.", "The magnetic order is undecided, since the lowest states are too close to rank with confidence.", "The electrons with a U may settle in several states, and this is the lowest that a search found in this cell."]}, "run_times": {"this_property": ["Our DFT code, r²SCAN+U+rVV10 single point with density of states (12 atoms, 5×5×5 k-mesh, 10×10×10 k-mesh for the density of states, spin-polarised): 58 s on 16 vCPUs (AMD EPYC)."]}}